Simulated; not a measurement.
{"formula": "HfGa", "space_group": "I4_1/amd", "property": "plasma frequency and Fermi velocity", "method": {"name": "r²SCAN", "program": "The DFT code and BoltzTraP2 26.3.1", "known_error": "In our tests on 28 metals, its plasma frequencies missed the measured ones by 13% in the median and were mostly too high, most of all in the magnets Fe and FeSn, at 1.7 and 2.6 times the measured."}, "notes": ["BoltzTraP2 interpolated the bands from 157 irreducible k-points. The sums over the Fermi surface are at 300 K, without spin–orbit coupling. The plasma frequency is Drude's, unscreened. All electrons are taken to have one mean free path λ, which isn't calculated. Correlations that make electrons heavier are left out."], "structure": {"origin_choice": 2, "cell": {"a": 3.821, "c": 20.182}, "sites": [["Hf", "8e", 0, 0.25, 0.0727], ["Ga", "8e", 0, 0.25, 0.21]], "relaxed_in": "r²SCAN", "starting_structure": "a calculated one from the Alexandria database"}, "values": {"plasma_frequency_eV": 3.56, "rms_fermi_velocity_1e5_m_per_s": 4.79, "resistivity_times_mean_free_path_1e-16_ohm_m2": 19.0, "lowest_plasma_frequency_eV": 2.5, "highest_plasma_frequency_eV": 3.98, "resistivity_times_mean_free_path_along_best_axis_1e-16_ohm_m2": 15.0, "resistivity_times_mean_free_path_along_worst_axis_1e-16_ohm_m2": 40.5}, "ground_state": {"method": "r²SCAN", "program": "dft", "energy_above_hull_meV_per_atom": 0, "magnetic_order": "none"}, "notes_on_the_results": {"notes": ["The plasma frequency is 3.98 eV in the ab plane and 2.50 along c, with a root mean square of 3.56. On their own k-mesh, these sums have 0.39 states per eV and atom at the Fermi level.", "The resistivity times λ is 15.0 × 10⁻¹⁶ Ω m² in the ab plane and 40.5 along c, with a harmonic mean of 19.0."]}, "run_times": {"this_property": ["r²SCAN single point with band energies, 2 runs (8 atoms, 288 k-points): 23 s (bands at 65 k-points) and 30 s (bands at 157 k-points) on 4 vCPUs (Intel Xeon).", "r²SCAN single point with band energies (8 atoms, 288 k-points, bands at 320 k-points): 54 s on 16 vCPUs (Intel Xeon).", "BoltzTraP2, band interpolation and Boltzmann transport, 2 runs (8 atoms, 6 bands): 4 s (65 irreducible k-points) and 4 s (157 irreducible k-points) on 4 vCPUs (AMD EPYC).", "Together these used 18 vCPU-minutes."]}}